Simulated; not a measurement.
{"formula": "Zr2Cu2Sn", "space_group": "P4/mbm", "property": "plasma frequency and Fermi velocity", "method": {"name": "r²SCAN", "program": "The DFT code and BoltzTraP2 26.3.1", "known_error": "In our tests on 28 metals, its plasma frequencies missed the measured ones by 13% in the median and were mostly too high, most of all in the magnets Fe and FeSn, at 1.7 and 2.6 times the measured."}, "notes": ["BoltzTraP2 interpolated the bands from 740 irreducible k-points. The sums over the Fermi surface are at 300 K, without spin–orbit coupling. The plasma frequency is Drude's, unscreened. All electrons are taken to have one mean free path λ, which isn't calculated. Correlations that make electrons heavier are left out."], "values": {"plasma_frequency_eV": 2.11, "rms_fermi_velocity_1e5_m_per_s": 2.77, "resistivity_times_mean_free_path_1e-16_ohm_m2": 34.9, "lowest_plasma_frequency_eV": 1.98, "highest_plasma_frequency_eV": 2.35, "resistivity_times_mean_free_path_along_best_axis_1e-16_ohm_m2": 28.2, "resistivity_times_mean_free_path_along_worst_axis_1e-16_ohm_m2": 39.7}, "structure": {"cell": {"a": 6.726, "c": 3.992}, "sites": [["Zr", "4g", 0.166, 0.666, 0], ["Cu", "4h", 0.3739, 0.8739, 0.5], ["Sn", "2b", 0, 0, 0.5]], "relaxed_in": "r²SCAN", "starting_structure": "a calculated one from the Alexandria database"}, "ground_state": {"method": "r²SCAN", "program": "dft", "energy_above_hull_meV_per_atom": 44, "magnetic_order": "none"}, "notes_on_the_results": {"notes": ["The plasma frequency is 1.98 eV in the ab plane and 2.35 along c, with a root mean square of 2.11. On their own k-mesh, these sums have 0.40 states per eV and atom at the Fermi level.", "The resistivity times λ is 39.7 × 10⁻¹⁶ Ω m² in the ab plane and 28.2 along c, with a harmonic mean of 34.9."]}, "run_times": {"this_property": ["r²SCAN single point with band energies (10 atoms, 224 k-points, bands at 54 k-points): 28 s on 4 vCPUs (Intel Xeon).", "r²SCAN single point with band energies, 6 runs (10 atoms, 224 k-points): from 10 s (bands at 120 k-points) to 31 s (bands at 320 k-points) on 16 vCPUs (Intel Xeon), summing to 2.0 min.", "BoltzTraP2, band interpolation and Boltzmann transport, 4 runs (10 atoms, 8 bands): from 3 s (54 irreducible k-points) to 6 s (740 irreducible k-points) on 4 vCPUs (AMD EPYC), summing to 15 s.", "Together these used 35 vCPU-minutes."]}}